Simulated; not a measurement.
{"formula": "Sr2Pd2ZnGa", "space_group": "Ibam", "property": "orbital make-up of the electronic states", "method": {"name": "r²SCAN, with Löwdin's projections of the states", "program": "our DFT code", "known_error": "In our tests on 61 crystals, our DFT code and VASP agreed within 0.05 eV on a centre and 1 point on a share nine times in ten, but another choice of orbitals often changes a share by 10 to 60% of itself, and typically moves a centre by 0.1 eV, or by 0.3 for an early metal's d and 0.7 for a metal's p."}, "notes": ["Our DFT code projects the states on free atoms' orbitals, made orthogonal by Löwdin's method, and our own script averages over energy, so counts and shares are approximate.", "A shell's centre is the mean energy of the middle 80% of its filled states, over all its element's atoms, and its marks are the means around their 10% and 90% points. Its count includes its share of the bonds, so a formally empty shell has one too.", "In our tests against measurement (in arXiv:1505.05245 and arXiv:2007.11150), r²SCAN put the d states of Zn and Cd 1.6 to 3.2 eV too high.", "Energies are from the Fermi level, and states are counted down to −12 eV, or −17 for Zn 3d, Ga 4s and Ga 4p. A shell may have gaps between its marks, so its centre is a mean and needn't be a level. Weight in a distant band can pull a mark far out, and the centre too.", "Densities of states are of both spins, and are converged to about 5%, except beside narrow peaks and in dips. Those at the Fermi level are averaged over about 0.1 eV, so beside a steep edge they take in its tail.", "The rest of the states lies in shells that aren't named, such as most elements' outer s, or in no orbital, as between the atoms. Most metals' empty p shells aren't projected on, so their neighbours' counts and shares take in part of that weight.", "The empty d shell of Sr is projected on for the shares, and not for the counts.", "The d shell of Sr is wide enough to take in part of the neighbours' states, so its weight at the Fermi level can be too high."], "structure": {"cell": {"a": 6.22, "b": 14.324, "c": 6.439}, "sites": [["Sr", "8j", 0.2463, 0.166, 0], ["Pd", "8j", 0.2429, 0.4098, 0], ["Zn", "4a", 0, 0, 0.25], ["Ga", "4b", 0.5, 0, 0.25]], "relaxed_in": "r²SCAN", "starting_structure": "a calculated one from the Alexandria database"}, "values": {"filled_shells": {"Pd 4d": {"electrons_per_atom": 9.5, "centre_eV": -3.1, "lower_mark_eV": -4.2, "upper_mark_eV": -2.3}, "Zn 3d": {"electrons_per_atom": 10.0, "centre_eV": -7.36, "lower_mark_eV": -7.5, "upper_mark_eV": -7.2}, "Ga 4s": {"electrons_per_atom": 1.5, "centre_eV": -6.14, "lower_mark_eV": -8.3, "upper_mark_eV": -1.0}, "Ga 4p": {"electrons_per_atom": 2.4, "centre_eV": -2.88, "lower_mark_eV": -5.9, "upper_mark_eV": -0.3}}, "states_at_the_fermi_level_per_eV_per_atom": 0.54, "mean_states_per_eV_per_atom_in_ranges_from_the_fermi_level": {"−1.5 to 0 eV": 0.39, "−0.3 to 0 eV": 0.5, "0 to 0.3 eV": 0.55, "0 to 1.5 eV": 0.55}, "shares_at_the_fermi_level_percent": {"Sr 4d": 36, "Ga 4p": 23, "Pd 4d": 11, "Ga 4s": 2, "the rest": 28}, "states_at_the_fermi_level_per_eV_per_atom_of_its_element": {"Sr 4d": 0.58, "Pd 4d": 0.17, "Zn 3d": 0.007, "Ga 4s": 0.067, "Ga 4p": 0.75}}, "ground_state": {"method": "r²SCAN", "program": "our DFT code", "energy_above_hull_meV_per_atom": 74, "magnetic_order": "none"}, "notes_on_the_results": {"notes": ["Within 1.5 eV of the Fermi level the density of states, per eV and atom and averaged over about 0.1 eV, is highest (0.67) at +0.65 eV. Within 1.5 eV of the Fermi level it is lowest (0.28) at −1.10 eV."]}, "run_times": {"this_property": ["Our DFT code, r²SCAN single point with density of states, 2 runs (12 atoms, 6×6×6 k-mesh, 12×12×12 k-mesh for the density of states): 36 to 65 s each on 16 vCPUs.", "Of these, the runs added for the analysis of the shells (methods run: r²SCAN) used 9.6 vCPU-minutes.", "Of these, the runs added for the analysis of the Fermi level (methods run: r²SCAN) used 17 vCPU-minutes.", "A calculation may also rest on runs that weren't added for it."]}}